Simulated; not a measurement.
{"subject": "2H-MoTe₂ with V on 12.5% of the Mo sites (1.6×10²¹ cm⁻³)", "series": ["Dopants on 12.5% of the Mo sites of 2H-MoTe₂ (1.6×10²¹ cm⁻³)", "V on Mo in 2H-MoTe₂"], "host": {"name": "2H-MoTe₂", "space_group": "P6_3/mmc", "conventional_vectors_ang": {"a": [3.542, 0.0, 0.0], "b": [-1.771, 3.068, 0.0], "c": [0.0, 0.0, 14.181]}, "about": "Its lattice was relaxed beforehand in our DFT code, with r²SCAN+rVV10. It's the bulk layered crystal, and not a monolayer. Where the cell has several layers, only one holds a dopant.", "conduction_edge_at": "0.58 of the way from Γ to K", "valence_edge_at": "Γ"}, "cell": {"about": "One neutral dopant in a periodic cell with the undoped lattice, so the dopants form an ordered array, all of them substitutional, with no pairs, clusters or compensating defects. It doesn't show whether so much can be dissolved, or how much of it would be active in a real sample. In particular, one neutral dopant can't form a negative DX centre by taking another's electron.", "formula": "Mo7Te16V", "nearest_dopants_apart_ang": 7.1, "vectors_ang": [[3.542, -6.135, 0.0], [-3.542, -6.135, 0.0], [0.0, 0.0, -14.181]]}, "structure": {"method": "r²SCAN+rVV10 in VASP 6.6.1 (our patched build), on a k-mesh of 4×4×4, shifted off Γ, with our own optimiser. PBEsol first relaxed 6 starts with no symmetry in a cell of 72 atoms: the dopant on its site, with its neighbours moved out or in, with a bond broken in either of two ways, and shaken. r²SCAN+rVV10 then relaxed the lowest few there, each with the symmetry that it nearly had, and the best once more with no symmetry and a bond stretched. The lowest, and up to three others that might be lower at this concentration, were then relaxed in this cell. A form with less symmetry is taken only if it's lower by about 0.03 eV. In r²SCAN+rVV10, a dopant whose valence differs from the replaced atom's began with a moment, and unless one is given lost it, or was lower without it. A hybrid's own relaxation, which wasn't run, might trap a carrier that this leaves free.", "site": "Mo site, beside 6 Te", "point_group": "-6m2", "keeps_the_site's_symmetry": true, "dopant's_move_ang": 0.0, "bonds_ang": ["Te 2.680", "Te 2.680", "Te 2.680", "Te 2.680", "Te 2.680", "Te 2.680"], "moment_bohr_magnetons": 0.91, "the_replaced_atom's_bonds_ang": ["Te 2.722", "Te 2.722", "Te 2.722", "Te 2.722", "Te 2.722", "Te 2.722"], "atoms_near_the_dopant_ang": ["V 0.000 0.000 0.000", "Te 0.000 2.020 1.762", "Te 0.000 2.020 -1.762", "Te -1.749 -1.010 1.762", "Te -1.749 -1.010 -1.762", "Te 1.749 -1.010 1.762", "Te 1.749 -1.010 -1.762"]}, "lattice_strain": {"method": "r²SCAN+rVV10 in VASP 6.6.1 (our patched build): the doped cell's stress, less the undoped cell's and corrected for the plane waves' cutoff and the forces left on its atoms, over the host's stiffness. This is the strain that would free the cell, to first order, averaged over the dopant's orientations. It includes the free carriers' own effect. The bands below are at the undoped lattice, and the gap's further change is the undoped host's under this strain, in r²SCAN+rVV10.", "known_error": "Against measured lattices, for 17 dopants in Si, Ge, diamond, GaAs, GaSb and two oxides, the median error in the strain over the dopants' density was 0.25 Å³, or 9%, with every sign right, which passed our check. In those oxides, Nb's in SrTiO₃ was 1% too large, and Sn's in In₂O₃ 37% too small. It has no layered host. ", "mean_linear_strain_percent": -0.057, "by_axis_percent": {"across c": 0.229, "along c": -0.627}, "linear_strain_over_the_dopants'_density_ang3": -0.35, "gap's_further_change_eV": -0.039}, "bands": {"method": "Each method is a self-consistent run in VASP 6.6.1 (our patched build) on the structure above, with a Gaussian smearing of 0.08 eV and no spin–orbit coupling. Our own script unfolds its orbitals by projecting them on the host's Bloch states. A doped cell's band edge is where most of the weight of the host's edge state has gone, so the dopant's own states may lie in the gap beyond it. Where the dopant splits degenerate states, an edge or valley is the mean of those that fold onto one k-point of the cell. Changes are from the same cell with no dopant, and an edge's own shift is against the mean potential at the cores of the host's atoms beyond the dopant's neighbours. A share on an atom is that of the weight within all the atoms' spheres. Carriers count as free where over half of their orbital (or 35%, if that gives a whole number of them) lies on the host's few states nearest the edge, or nearly all on its nearest dozen, and the edge itself holds some. Two filled orbitals that share one such state evenly count as one. The plane waves reach 330 eV, with the PAW files Mo_sv, Te_GW and V_sv. The undoped host's Fermi surface for that many carriers comes from fine k-meshes of its primitive cell, in the same method, at 0 K, and gives the rigid bands' values. The unfolded band's shift and slope at 4 pairs of k-points then give the values with the dopant, and those with the same carriers in a uniform background in its place. Those points lie away from the array's Bragg planes, on HSE06's surface for the nearest of 0.5, 1, 2 or 3 carriers in the cell. An ordered array also slows an orbital just by mixing in the host's states that it folds nearby, as a random alloy wouldn't. So the slope is divided by that which the same mixture of up to 14 of the nearest would have in the rigid bands. The Fermi level and the edges keep the array's repulsion between those states, except among nearly level ones, whose mean is taken. The optical mass is ne²/ε₀ωp², with ωp unscreened, so a measured plasma edge lies lower by about √ε∞. It has no enhancement by phonons. None of these functionals has the carriers' dynamical screening, which narrows a real doped crystal's gap, and only the hybrid has part of their exchange. Levels are from the doped cell's valence edge, and their ranges are over the k-points that were run. The dopant's own are the states with over a quarter of their weight on it, within the energies that were looked at. For these levels, an edge that isn't well defined is taken as the undoped cell's, aligned by the potential at the cores, or, in a cell with no free carriers or partly filled band, as its lowest empty level, if that is higher.", "known_error": "The masses missed our check against measured plasma energies: for 10 pairs of host and dopant, HSE06's median error was 32%, and the meta-GGAs' 19 to 34%. In HSE06, Mo in In₂O₃ got no mass, and counts as a miss. P in Ge was within 1%, Sn in In₂O₃ about 10% too light, C in GaAs 45% too heavy, and Nb in SrTiO₃ 65% too light. Two labs' masses for Al in ZnO themselves differ by a factor of 1.8. The rise of the absorption edge, or of the Fermi level over the valence edge, missed our check: for 10 donors in oxides and GaN, HSE06's was always above the measured one, by a median of 0.24 eV, or 82%, and the meta-GGAs' by 0.23 to 0.29 eV. It had the right order in 39 of the 41 pairs of one lab's samples that differ by over 0.05 eV. The gap's narrowing by carriers missed our check: for Si in β-Ga₂O₃ and Zn in GaAs, HSE06 gave only about 12% of that inferred from measurements, and the meta-GGAs about 5%. Which of a dopant's carriers are bound, and its own levels, weren't checked against measurements, and one dopant in a cell can't be a mixture of charge states. Mo on 6.25% of In₂O₃'s In sites has no free electrons here in HSE06, though measured Mo-doped films have 2 to 5×10²⁰ cm⁻³. In our tests on F in ZnO and Al in Si, a cutoff of 620 eV with finer grids moved the meta-GGAs' change of gap, Fermi level and mass by at most 1%. For Al in 54 atoms of Si, a finer k-mesh moved HSE06's by 3%, 1% and under 1%. The array's shape matters. For 147 dopants in two shapes of cell, scaled to one concentration, r²SCAN's change of gap differed by a median of 0.012 eV (28% of it), and for one in ten by over 0.04 eV, or more than its own size. Between two shapes of cell, for 120 donors and acceptors in r²SCAN, the dopant's effect on the Fermi level differed by a median of 0.006 eV (2% of its depth), and for one in ten by over 0.04 eV (9%). Its effect on the mass differed by under 4% of the mass for nine in ten. ", "HSE06, a screened hybrid": {"k_mesh": "3×3×3, through Γ", "spin": "It was started with a moment, and the array's moments are all parallel. An edge's level is the two spins' mean.", "outcome": "It gives no free carriers.", "moment_bohr_magnetons": {"cell": 1.0, "in_the_dopant's_sphere": 1.42, "in_its_neighbours'": -0.45}, "undoped_gap_eV": 1.181, "conduction_edge": {"shift_eV": 0.053, "weight_kept_percent": 86, "on_the_dopant_percent": 12.0, "minority_spin_over_majority_eV": 0.192}, "valence_edge": {"note": "It isn't well defined, since the dopant spreads its weight over levels that lie well apart.", "split_in_the_minority_spin_between": [{"shift_eV": -0.405, "weight_percent": 33}, {"shift_eV": 0.316, "weight_percent": 61}]}, "gap_between_the_cell's_filled_and_empty_bands_at_the_k_points_run_eV": 0.321, "next_valleys": [{"band": "conduction", "at": "K", "from_the_edge_when_undoped_eV": 0.175, "change_eV": -0.024}, {"band": "valence", "at": "K", "from_the_edge_when_undoped_eV": 0.054, "change_eV": null}], "impurity_bands_in_the_gap": [{"spin": "minority", "mean_eV": 0.37, "range_eV": [0.31, 0.58], "filled_percent": 0, "on_the_dopant_percent": 9, "on_its_neighbours_percent": 19, "can_hold_electrons": 1}], "dopant's_own_levels": [{"shell": "d", "lies": "in the valence band", "spin": "majority", "mean_eV": -0.66, "range_eV": [-1.03, -0.31], "filled_percent": 100, "on_the_dopant_percent": 30}, {"shell": "d", "lies": "in the conduction band", "spin": "majority", "mean_eV": 1.38, "range_eV": [0.94, 1.7], "filled_percent": 0, "on_the_dopant_percent": 33}], "energies_looked_at_eV": [-1.1, 2.5]}, "r²SCAN, a meta-GGA": {"k_mesh": "6×6×6, shifted off Γ", "spin": "It was started with a moment, and the array's moments are all parallel. An edge's level is the two spins' mean.", "outcome": "Each dopant gives 1 free hole to the host's valence band, or 1.6×10²¹ cm⁻³.", "moment_bohr_magnetons": {"cell": 0.91, "in_the_dopant's_sphere": 0.85, "in_its_neighbours'": -0.23}, "undoped_gap_eV": 0.878, "gap_change_eV": -0.097, "conduction_edge": {"shift_eV": 0.055, "weight_kept_percent": 93, "on_the_dopant_percent": 16.0, "minority_spin_over_majority_eV": 0.113}, "valence_edge": {"shift_eV": 0.152, "weight_kept_percent": 79, "on_the_dopant_percent": 16.0, "split_in_the_minority_spin_between": [{"shift_eV": -0.472, "weight_percent": 18}, {"shift_eV": 0.258, "weight_percent": 79}], "minority_spin_over_majority_eV": 0.212}, "next_valleys": [{"band": "conduction", "at": "K", "from_the_edge_when_undoped_eV": 0.139, "change_eV": -0.015}, {"band": "valence", "at": "K", "from_the_edge_when_undoped_eV": 0.071, "change_eV": -0.041}], "free_holes": {"with_the_dopant": {"optical_mass_in_electron_masses": 1.62, "unscreened_plasma_energy_eV": 1.17}, "undoped_in_a_uniform_background": {"gap_change_eV": 0.011, "fermi_level_below_the_valence_edge_eV": 0.228, "optical_mass_in_electron_masses": 1.43, "unscreened_plasma_energy_eV": 1.25}, "undoped_with_rigid_bands": {"fermi_level_below_the_valence_edge_eV": 0.226, "optical_mass_in_electron_masses": 1.41, "optical_mass_by_axis": {"across c": 1.14, "along c": 2.76}, "unscreened_plasma_energy_eV": 1.26, "states_at_the_fermi_level_per_eV_cm3": 2.1e+22}, "rigid_bands'_change_with_spin_orbit_coupling": {"fermi_level's_depth_eV": -0.008, "optical_mass_percent": 11}}, "band_at_the_fermi_surface": {"slope_over_the_undoped_band's": 0.92, "at_each_pair_of_k_points": [0.92, 0.92, 0.92], "with_only_the_seven_nearest_put_down_to_the_array": 0.91, "with_the_array's_own_slowing": 0.77, "weight_kept_percent": 70, "on_the_dopant_percent": 20.0, "mostly_in_its_shell": "d", "on_the_replaced_atom_when_undoped_percent": 10.0}, "dopant's_own_levels": [{"shell": "d", "lies": "in the valence band", "spin": "majority", "mean_eV": -0.65, "range_eV": [-1.17, -0.21], "filled_percent": 100, "on_the_dopant_percent": 32}, {"shell": "d", "lies": "in the conduction band", "spin": "majority", "mean_eV": 1.06, "range_eV": [0.64, 2.03], "filled_percent": 0, "on_the_dopant_percent": 36}], "energies_looked_at_eV": [-1.3, 1.9], "notes": ["At some of the sampled k-points the unfolded band isn't well defined, and the values rest on the others.", "It's given no Fermi level with the dopant, since the sampled k-points put it 0.05 eV into the band, but the cell's own k-mesh 0.15 eV.", "The mass with the dopant is rough, and may change much with the cell, since the band keeps only 53% of its weight at the sampled k-points."]}, "TASK, a meta-GGA made for band gaps": {"k_mesh": "6×6×6, shifted off Γ", "spin": "It was started with a moment, and the array's moments are all parallel. An edge's level is the two spins' mean.", "outcome": "The dopant mixes so strongly with the host's valence band that its holes are neither clearly free nor clearly bound, so they are given no number, Fermi level or mass.", "moment_bohr_magnetons": {"cell": 0.99, "in_the_dopant's_sphere": 1.37, "in_its_neighbours'": -0.48}, "undoped_gap_eV": 1.085, "conduction_edge": {"shift_eV": 0.04, "weight_kept_percent": 87, "on_the_dopant_percent": 13.0, "split_in_the_minority_spin_between": [{"shift_eV": 0.093, "weight_percent": 78}, {"shift_eV": 0.37, "weight_percent": 7}], "minority_spin_over_majority_eV": 0.161}, "valence_edge": {"note": "It isn't well defined, since the dopant spreads its weight over levels that lie well apart.", "split_in_the_minority_spin_between": [{"shift_eV": -0.417, "weight_percent": 25}, {"shift_eV": 0.305, "weight_percent": 70}]}, "gap_between_the_cell's_filled_and_empty_bands_at_the_k_points_run_eV": 0.115, "next_valleys": [{"band": "conduction", "at": "K", "from_the_edge_when_undoped_eV": 0.027, "change_eV": -0.003}, {"band": "valence", "at": "K", "from_the_edge_when_undoped_eV": 0.038, "change_eV": null}], "impurity_bands_in_the_gap": [{"spin": "minority", "mean_eV": 0.23, "range_eV": [0.14, 0.36], "filled_percent": 1, "on_the_dopant_percent": 11, "on_its_neighbours_percent": 17, "can_hold_electrons": 1}], "dopant's_own_levels": [{"shell": "d", "lies": "in the valence band", "spin": "majority", "mean_eV": -0.88, "range_eV": [-1.74, -0.17], "filled_percent": 100, "on_the_dopant_percent": 30}, {"shell": "d", "lies": "in the conduction band", "spin": "majority", "mean_eV": 1.28, "range_eV": [0.82, 2.26], "filled_percent": 0, "on_the_dopant_percent": 38}], "energies_looked_at_eV": [-1.0, 2.2]}, "LAK, a meta-GGA made for gaps and bonding": {"k_mesh": "6×6×6, shifted off Γ", "spin": "It was started with a moment, and the array's moments are all parallel. An edge's level is the two spins' mean.", "outcome": "The dopant mixes so strongly with the host's valence band that its holes are neither clearly free nor clearly bound, so they are given no number, Fermi level or mass.", "moment_bohr_magnetons": {"cell": 0.93, "in_the_dopant's_sphere": 0.78, "in_its_neighbours'": -0.23}, "undoped_gap_eV": 0.942, "conduction_edge": {"shift_eV": 0.053, "weight_kept_percent": 94, "on_the_dopant_percent": 15.0, "minority_spin_over_majority_eV": 0.114}, "valence_edge": {"note": "It isn't well defined, since the dopant spreads its weight over levels that lie well apart.", "split_in_the_minority_spin_between": [{"shift_eV": -0.477, "weight_percent": 18}, {"shift_eV": 0.254, "weight_percent": 80}]}, "gap_between_the_cell's_filled_and_empty_bands_at_the_k_points_run_eV": 0.033, "next_valleys": [{"band": "conduction", "at": "K", "from_the_edge_when_undoped_eV": 0.171, "change_eV": -0.008}, {"band": "valence", "at": "K", "from_the_edge_when_undoped_eV": 0.025, "change_eV": null}], "valence_band_at_the_level_that_one_hole_for_each_dopant_would_reach": {"slope_over_the_undoped_band's": 0.95, "at_each_pair_of_k_points": [0.96, 0.96, 0.94], "with_only_the_seven_nearest_put_down_to_the_array": 0.94, "with_the_array's_own_slowing": 0.79, "weight_kept_percent": 71, "on_the_dopant_percent": 20.0, "mostly_in_its_shell": "d", "on_the_replaced_atom_when_undoped_percent": 10.0}, "impurity_bands_in_the_gap": [{"spin": "minority", "mean_eV": 0.18, "range_eV": [0.1, 0.34], "filled_percent": 3, "on_the_dopant_percent": 18, "on_its_neighbours_percent": 15, "can_hold_electrons": 1}], "dopant's_own_levels": [{"shell": "d", "lies": "in the valence band", "spin": "majority", "mean_eV": -0.5, "range_eV": [-1.04, -0.06], "filled_percent": 100, "on_the_dopant_percent": 33}, {"shell": "d", "lies": "in the conduction band", "spin": "majority", "mean_eV": 1.25, "range_eV": [0.9, 1.85], "filled_percent": 0, "on_the_dopant_percent": 36}], "energies_looked_at_eV": [-1.2, 2.1]}, "agreement": "The methods that give one disagree on the number of free carriers."}, "run_times": ["PBEsol relaxation of a doped cell in VASP, 8 runs (72 atoms): 522 to 2,359 s each on 16 vCPUs (AMD EPYC).", "r²SCAN+rVV10 relaxation of a doped cell in VASP, 2 runs (72 atoms): 2,580 to 6,640 s each on 32 vCPUs (AMD EPYC).", "r²SCAN+rVV10 relaxation of a doped cell in VASP (24 atoms): 1,236 s on 16 vCPUs (AMD EPYC).", "r²SCAN+rVV10 stress of the doped cell in VASP (24 atoms): 1,017 s on 16 vCPUs (AMD EPYC).", "r²SCAN+rVV10 stress of the undoped cell in VASP (24 atoms): 532 s on 16 vCPUs (AMD EPYC).", "r²SCAN bands of the doped cell in VASP (24 atoms): 891 s on 16 vCPUs (AMD EPYC).", "r²SCAN bands of the undoped cell in VASP (24 atoms): 347 s on 16 vCPUs (AMD EPYC).", "r²SCAN bands of the undoped cell with carriers in a uniform background in VASP (24 atoms): 326 s on 16 vCPUs (Intel Xeon).", "TASK bands of the doped cell in VASP (24 atoms): 556 s on 16 vCPUs (AMD EPYC).", "TASK bands of the undoped cell in VASP (24 atoms): 310 s on 16 vCPUs (Intel Xeon).", "TASK bands of the undoped cell with carriers in a uniform background in VASP (24 atoms): 365 s on 16 vCPUs (Intel Xeon).", "LAK bands of the doped cell in VASP (24 atoms): 826 s on 16 vCPUs (AMD EPYC).", "LAK bands of the undoped cell in VASP (24 atoms): 330 s on 16 vCPUs (Intel Xeon).", "LAK bands of the undoped cell with carriers in a uniform background in VASP (24 atoms): 311 s on 16 vCPUs (Intel Xeon).", "HSE06 bands of the doped cell in VASP (24 atoms): 12,160 s on 32 vCPUs (AMD EPYC).", "HSE06 bands of the undoped cell in VASP (24 atoms): 2,452 s on 32 vCPUs (AMD EPYC).", "HSE06 bands of the undoped cell with carriers in a uniform background in VASP (24 atoms): 2,208 s on 32 vCPUs (AMD EPYC)."]}